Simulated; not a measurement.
{"formula": "CaMnPdAs2", "space_group": "I-4m2", "property": "magnetocrystalline anisotropy and orbital moments", "method": {"name": "r²SCAN with spin–orbit coupling, in the projected form, by second variation, summed by tetrahedra", "program": "dft", "known_error": "On 20 ferromagnetic metals in our tests, given their measured structures and orders, it had the measured easy direction for 16 and the anisotropy constant within a factor of two for 10, but another order can reverse its sign. r²SCAN has no unique form for spins that can tilt. On 60 random magnets with small cells, in the DFT code but with smearing, older PAW data and coarser k-meshes, the spin–orbit part in its multicollinear form, which we trust less, differed from the projected form's by a median of 21%, and had the other sign for 6. In the projected form, second variation came within 10% of self-consistent runs for 56 of the 58 of those that had both."}, "notes": ["The anisotropy is for 0 K, and includes the dipolar energy. We haven't tested the orbital moments against measurements.", "The remaining notes are on the crystal's structure and ground state.", "r²SCAN can give a metal moments that are too large, or that the real one lacks, and can choose the wrong order."], "values": {"anisotropy_constant_MJ_per_m3": -0.21, "anisotropy_energy_meV_per_magnetic_atom": -0.12, "easy_plane_at_right_angles_to": "c", "direction_is_clear_of_the_k_point_error": true, "field_that_turns_it_out_of_the_plane_T": 1.1, "spin_magnetisation_T": 0.47, "orbital_moments_μB": {"spins along c": {"Mn": 0.013, "Pd": 0.012, "As": 0.001}, "spins along a": {"Mn": 0.015, "Pd": 0.002, "As": 0.002}}}, "structure": {"cell": {"a": 4.137, "c": 11.257}, "sites": [["Ca", "2a", 0, 0, 0], ["Mn", "2c", 0, 0.5, 0.25], ["Pd", "2d", 0, 0.5, 0.75], ["As", "4e", 0, 0, 0.3815]], "relaxed_in": "r²SCAN", "starting_structure": "a calculated one from the Alexandria database"}, "ground_state": {"method": "r²SCAN", "program": "dft", "energy_above_hull_meV_per_atom": 88, "magnetic_order": "ferromagnetic"}, "notes_on_the_results": {"notes": ["Spin–orbit coupling is added to the collinear state by second variation. In r²SCAN the spin moments within atomic spheres are Mn 3.86, Pd 0.04, As −0.07 μB.", "The spins lie in the plane at right angles to c. Along c they cost 0.124 meV per magnetic atom more, so K = −0.207 MJ/m³, to within about 0.020 from the k-points and how they are summed.", "In meV per magnetic atom, the energy along a less that along c is made of −0.097 from spin–orbit coupling in second variation with smearing, −0.005 from removing the smearing and −0.023 from the dipolar fields between the atoms (without a sample's shape). Half the change in each element's spin–orbit energy is Ca −0.001, Mn +0.113, Pd −0.230, As +0.026. That splits what two elements cause together equally between them, and would add up to the first part if second order were exact.", "Orbital moments are means over a site's atoms, projected on orthogonalised (Löwdin) atomic orbitals, in second variation, and positive where parallel to the atom's spin.", "As a magnet it has no easy axis, and so no magnetic hardness.", "The dipolar part is summed over the spin density of the run without spin–orbit coupling. It leaves out each atom's field on itself, taking an atom to be all the points that lie nearest to it. With touching spheres as the atoms, it would be −0.019 meV per magnetic atom, in place of −0.023.", "In its projected form, r²SCAN sees the spin density only along the direction that is being tested, so a tilt of the spins away from that direction has no exchange field.", "The finest k-mesh has 4,096 points. The directions' energies are summed on it by tetrahedra, which have no smearing but converge more slowly with the k-mesh. The density, the spin and orbital moments and the elements' shares have a Gaussian smearing of 0.1 eV. The PAW data and the cutoff, of 528 eV, are the defaults of the DFT code."]}, "run_times": {"this_property": ["r²SCAN single point (5 atoms, 512 k-points, spin-polarised): 31 s on 4 vCPUs (Intel Xeon).", "NumPy and SciPy, dipolar sum over the spin density: 4 s on 4 vCPUs (Intel Xeon).", "r²SCAN single point with force-theorem magnetic anisotropy, continued from the converged state, 2 runs (5 atoms, 512 k-points, spin-polarised): 77 s and 3.9 min (4,096-point k-mesh for the non-self-consistent bands) on 4 vCPUs (Intel Xeon).", "Together these used 23 vCPU-minutes."]}}